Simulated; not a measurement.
{"formula": "Tl2Ni3PtSe6", "space_group": "P-3m1", "property": "relaxed structure and formation energy", "method": {"name": "r²SCAN", "program": "our DFT code", "known_error": "On layered and molecular crystals in our tests, it missed measured formation enthalpies by 0.09 eV per atom on average, and without dispersion forces made volumes 4% too large. Its competing phases and elements may have used any of our builds. Put on one zero, their energies agreed within 0.13 meV per atom in nine of ten, but about one magnetic run in fifty ended in another state."}, "notes": ["A learned potential took the relaxation's first steps, and DFT finished it. No distortion of lower symmetry was looked for, except any that an order of spins or orbitals brings, so the crystal may be unstable against one.", "The values with spin–orbit coupling rest on a further run, with no atom moved. All the others leave it out. In our tests on six compounds, our DFT code and VASP differed by 0.01 eV per atom on average in the coupling's effect on the formation energy.", "The hull is built from a list of measured and predicted phases of these elements, in the same method. Most of those were relaxed by a learned potential and then loosely by DFT, which in a few left the potential's cell as it was.", "In our tests the cohesive energies of 22 transition metals missed by 0.4 eV per atom on average, and a compound carries its elements' errors in proportion.", "Without spin–orbit coupling, which lowers free atoms of Tl, Pb, Bi and Po, the cohesive energy is too high.", "Our list of phases has no other structure of this formula, so none was compared."], "caution": "Some of these results are doubtful; see the notes after them.", "values": {"formation_energy_eV_per_atom": -0.428, "energy_above_hull_meV_per_atom": 11, "cohesive_energy_eV_per_atom": 3.68, "band_gap_eV": 0.15, "gap_is_direct": false, "least_direct_gap_eV": 0.59, "density_g_per_cm3": 7.72, "volume_Å3_per_atom": 22.47, "magnetic_order": "none", "formation_energy_with_spin_orbit_eV_per_atom": -0.408, "band_gap_with_spin_orbit_eV": 0.12, "least_direct_gap_with_spin_orbit_eV": 0.54, "dimensions_of_bonding": 2, "is_polar": false, "nearest_neighbours_Å": {"Ni–Se": 2.34, "Pt–Se": 2.51, "Tl–Ni": 2.9}, "neighbours": {"Tl": "3 Ni at 2.90 Å and 3 Se at 3.40 Å [9 more Se at 3.70 to 3.76 Å]", "Ni": "4 Se at 2.34 Å and 2 Tl at 2.90 Å [NiSe₄ square]", "Pt": "6 Se at 2.51 Å [PtSe₆ octahedron, angles 81 to 99°]", "Se": "2 Ni at 2.34 Å, 1 Pt at 2.51 Å and 1 Tl at 3.40 Å"}, "shortest_distances_of_other_pairs_Å": {"Ni–Ni": 3.6, "Ni–Pt": 3.6}, "lowest_mixture_of_other_formulas": [{"formula": "TlNi2Se3", "space_group": "P-3m1", "share_of_atoms": 0.75, "formation_energy_eV_per_atom": -0.411, "structure_is_by_analogy": true}, {"formula": "TlPt2Se3", "space_group": "P-3m1", "share_of_atoms": 0.25, "formation_energy_eV_per_atom": -0.523, "structure_is_from": "the Materials Project"}], "energy_above_that_mixture_meV_per_atom": 11}, "structure": {"cell": {"a": 7.205, "c": 5.998}, "sites": [["Tl", "2d", "1/3", "2/3", 0.3372], ["Ni", "3e", 0.5, 0, 0], ["Pt", "1a", 0, 0, 0], ["Se", "6i", 0.1767, 0.8233, 0.8019]], "relaxed_in": "r²SCAN", "before_relaxation": {"source": "a calculated one from the Open Quantum Materials Database", "space_group": "P-3m1", "cell": {"a": 7.251, "c": 6.024}, "sites": [["Tl", "2d", "1/3", "2/3", 0.3449], ["Ni", "3e", 0.5, 0, 0], ["Pt", "1a", 0, 0, 0], ["Se", "6i", 0.1774, 0.8226, 0.8017]]}}, "notes_on_the_results": {"notes": ["With a gap as narrow as this crystal's, r²SCAN can put the wrong valley lowest, as it does in Ge.", "Through its 3 Se, Tl shares edges with 3 Ni, and corners with 3 Pt. Through its 4 Se, Ni shares edges with 2 Tl and 2 Pt, and corners with 4 Ni (Ni–Se–Ni 100°). Through its 6 Se, Pt shares edges with 6 Ni, and corners with 6 Tl.", "The strongest bonds, judged by their lengths, form layers, and the shortest contact between those is Tl–Se at 3.40 Å.", "The formation energy is relative to hcp Tl, ferromagnetic fcc Ni, fcc Pt and trigonal Se.", "No lower state came from starting with parallel spins.", "The band gap is indirect, from a point near k = (0, 0, 0.34) to H. The least direct gap lies at a point near k = (0.35, 0.27, 0.5). Here k is in the reciprocal axes of the conventional cell.", "Spin–orbit coupling changes the gap by at most a third, and on average narrows the direct gaps by under a third of the least one, so the bands are taken not to be inverted by it.", "Without spin–orbit coupling, a narrow gap in r²SCAN of a compound of Sb, Te, Hg or Tl can be too wide as well as too narrow."]}, "run_times": {"relaxation_and_ground_state": ["The learned potential PET-OMat, first guess at the structure, which DFT may not use (12 atoms): 13 s on 4 vCPUs (AMD EPYC).", "Our DFT code, r²SCAN single point, 5 runs (12 atoms): from 12 s (60 k-points, light settings) to 40 s (288 k-points) on 4 vCPUs (Intel Xeon), summing to 1.9 min.", "Our DFT code, r²SCAN relaxation (12 atoms, 80 k-points, 7 steps): 39 s on 4 vCPUs (Intel Xeon).", "Our DFT code, r²SCAN relaxation (12 atoms, 175 k-points, 2 steps): 11 s on 16 vCPUs (Intel Xeon).", "Our DFT code, r²SCAN single point with band energies, 2 runs (12 atoms, 150 k-points): 14 s (bands at 57 k-points) and 18 s (bands at 95 k-points) on 16 vCPUs (Intel Xeon).", "Our DFT code, r²SCAN single point with band energies (12 atoms, 150 k-points, bands at 21 k-points): 22 s on 4 vCPUs (Intel Xeon).", "Our DFT code, r²SCAN+SOC single point with band energies, 2 runs (12 atoms, 60 k-points): 22 s (with a search for the band edges over many further k-points) and 25 s (bands at 12 k-points) on 16 vCPUs (Intel Xeon).", "Together these used 37 vCPU-minutes."]}}